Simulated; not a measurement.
{"formula": "La2Ni3GaGe4", "space_group": "P-4m2", "property": "Bader charges", "method": {"name": "r²SCAN, with Bader's analysis of the density", "program": "our DFT code", "known_error": "In our tests on over 100 crystals, our DFT code's and VASP's mean charges of an element differed by 0.01 e in the median, and by about 0.3 e at most, in perchlorates, where our DFT code's match a calculation with all the electrons."}, "notes": ["Sites are numbered by element in the order of the structure's list, and are given only where an element's atoms differ by 0.05 e or more.", "A Bader charge is not an oxidation state: in a salt it's usually smaller, and in an alloy it also counts how the atoms share the space.", "Our own script averages the atoms' charges, and gives any maximum of the density on a bond between two like atoms of a non-metal or metalloid to those atoms.", "Electrons between the atoms, as in an electride, count as an atom's unless the density has a maximum there."], "values": {"mean_charges_e": {"La": 1.51, "Ni": -0.43, "Ga": 0.08, "Ge": -0.45}, "charges_of_unlike_sites_e": {"Ni1": -0.32, "Ni2": -0.49, "Ge1": -0.26, "Ge2": -0.25, "Ge3": -0.64}, "mean_basin_volumes_Å3": {"La": 20.8, "Ni": 14.8, "Ga": 16.2, "Ge": 18.6}}, "structure": {"cell": {"a": 4.2, "c": 10.01}, "sites": [["La", "2g", 0, 0.5, 0.258], ["Ni", "1a", 0, 0, 0], ["Ni", "2g", 0, 0.5, 0.6171], ["Ga", "1b", 0.5, 0.5, 0], ["Ge", "1c", 0.5, 0.5, 0.5], ["Ge", "1d", 0, 0, 0.5], ["Ge", "2g", 0, 0.5, 0.8571]], "relaxed_in": "r²SCAN", "starting_structure": "a calculated one from the Alexandria database"}, "ground_state": {"method": "r²SCAN", "program": "our DFT code", "energy_above_hull_meV_per_atom": 36, "magnetic_order": "none"}, "run_times": {"this_property": ["Our DFT code, r²SCAN single point with Bader charges (10 atoms, 486 k-points): 58 s on 4 vCPUs (AMD EPYC)."]}}